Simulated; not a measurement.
{"formula": "Ge3Te4", "space_group": "R-3m", "property": "one free layer's structure and bands, and the energy to peel it off the crystal", "method": {"name": "r²SCAN+rVV10", "program": "dft", "known_error": "In our tests its exfoliation energies lay within the wide scatter of measurements for three crystals and 35% under the one measurement for a fourth, and of gapless layers only graphene has been compared, whose work function it put 0.3 eV too low."}, "notes": ["The layer's values leave out spin–orbit coupling.", "The shortest contact between the crystal's layers is Te–Te.", "The layer was relaxed with about 14 Å of vacuum between its images, keeping its symmetry, and wasn't tested for distortions or unstable vibrations. Its cell is converged to about 0.3% by its stress, with any steps made between relaxations in fixed cells.", "The space group and the ground state are the bulk crystal's, as are the sizes of the errors in the later notes, though their warnings about the method hold for the layer too."], "values": {"exfoliation_energy_meV_per_Å2": 23.4, "exfoliation_energy_meV_per_atom": 47, "layer_band_gap_eV": 0.0, "layer_states_at_fermi_level_per_eV_per_atom": 0.53, "layer_work_function_eV": 4.91, "layer_magnetic_order": "none", "layer_thickness_between_outermost_nuclei_Å": 10.53, "layer_strain_when_freed_percent": -0.3, "layer_spacing_in_the_crystal_Å": 13.69, "shortest_contact_between_layers_Å": 3.96}, "structure": {"free_layer": {"layer_group_in_its_standard_setting": "p-3m1", "cell": {"a": 3.998, "b": 3.998, "gamma": 120.0}, "columns": ["element", "x", "y", "height_Å"], "atoms": [["Ge", 0.3333, 0.6667, -3.746], ["Ge", 0.0, 0.0, 0.0], ["Ge", 0.6667, 0.3333, 3.746], ["Te", 0.0, 0.0, -5.267], ["Te", 0.6667, 0.3333, -1.71], ["Te", 0.3333, 0.6667, 1.71], ["Te", 0.0, 0.0, 5.267]], "relaxed_in": "r²SCAN+rVV10"}, "bulk_crystal": {"cell": {"a": 4.01, "c": 41.085}, "sites": [["Ge", "3a", 0, 0, 0], ["Ge", "6c", 0, 0, 0.2431], ["Te", "6c", 0, 0, 0.1275], ["Te", "6c", 0, 0, 0.3752]], "relaxed_in": "r²SCAN+rVV10", "starting_structure": "a calculated one from the Alexandria database"}}, "ground_state": {"method": "r²SCAN+rVV10", "program": "dft", "energy_above_hull_meV_per_atom": 29, "magnetic_order": "none"}, "run_times": {"this_property": ["r²SCAN+rVV10 single point, 4 runs (7 atoms, 980 k-points): 13 to 19 s each on 16 vCPUs (AMD EPYC), summing to 60 s.", "r²SCAN+rVV10 single point, 2 runs (7 atoms, 196 k-points, cell with vacuum): 13 s each on 4 vCPUs (AMD EPYC).", "r²SCAN+rVV10 relaxation in a fixed cell, 3 runs (7 atoms, 196 k-points, cell with vacuum): from 8 s (5 steps) to 10 s (6 steps) on 16 vCPUs (AMD EPYC), summing to 27 s.", "r²SCAN+rVV10 single point with band energies (7 atoms, 196 k-points, bands at 121 k-points, cell with vacuum): 13 s on 16 vCPUs (AMD EPYC).", "Together these used 28 vCPU-minutes."]}}